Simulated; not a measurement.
{"formula": "NaCoTiSe3", "space_group": "P2_1/m", "property": "electric field gradients and quadrupole couplings", "method": {"name": "r²SCAN", "program": "dft", "known_error": "In our tests on 74 crystals, none a known magnet or with a U, 83 quadrupole couplings lay typically 10% from the measured ones, but small ones can be far off, and in four salts with nearly degenerate d orbitals Fe's Mössbauer splittings were mostly 1.6 to 3 times too large."}, "notes": ["The gradients are for atoms at rest. Vzz is the tensor's principal value of largest size. A coupling is the size of eQVzz/h, for the isotope's tabulated quadrupole moment Q (Stone, IAEA, INDC(NDS)-0833, 2021). A site's number counts its element's sites in the structure's order.", "The gradients are those of the magnetic state, whose order, uneven filling of the orbitals or slight distortion can give a site a gradient or an asymmetry that the structure's symmetry forbids. Where it makes a site's atoms differ, the largest is given. An NQR line leaves out the hyperfine field of that order, which would split it.", "The remaining notes are on the crystal's structure and ground state.", "r²SCAN's large moments can open a gap in a chalcogenide or pnictide of Fe, Co or Ni that is really a metal, as FeSe is, though a real gap may also be over twice as wide.", "r²SCAN can choose the wrong magnetic order, or give one to a crystal that really has none.", "r²SCAN puts the magnetic metals Cr, Fe and Co too low in energy beside many of their compounds, so this crystal's energy above the hull may be too high."], "caution": "The crystal's structure or ground state is in some doubt; see the notes after the results.", "structure": {"cell": {"a": 7.774, "b": 3.663, "c": 9.35, "beta": 109.39}, "sites": [["Na", "2e", 0.2439, 0.25, 0.2667], ["Co", "2e", 0.0791, 0.25, 0.6023], ["Ti", "2e", 0.694, 0.25, 0.1716], ["Se", "2e", 0.0882, 0.25, 0.8569], ["Se", "2e", 0.5567, 0.25, 0.8676], ["Se", "2e", 0.7476, 0.25, 0.4535]], "relaxed_in": "r²SCAN", "starting_structure": "a calculated one from the Alexandria database"}, "values": {"sites": {"Na": {"Vzz_1e21_V_per_m2": 0.58, "asymmetry": 0.13, "Vzz_axis": "at 82° to its shortest bond (to Se)", "isotope": "23Na", "quadrupole_coupling_size_MHz": 1.45, "highest_NQR_line_MHz": 0.725}, "Co": {"Vzz_1e21_V_per_m2": 2.52, "asymmetry": 0.72, "isotope": "59Co", "quadrupole_coupling_size_MHz": 25.6, "highest_NQR_line_MHz": 5.19}, "Ti": {"Vzz_1e21_V_per_m2": -1.72, "asymmetry": 0.04, "isotope": "49Ti", "quadrupole_coupling_size_MHz": 10.3, "highest_NQR_line_MHz": 2.2}, "Se1": {"Vzz_1e21_V_per_m2": 7.78, "asymmetry": 0.41}, "Se2": {"Vzz_1e21_V_per_m2": -3.89, "asymmetry": 0.08}, "Se3": {"Vzz_1e21_V_per_m2": -7.68, "asymmetry": 0.3}}}, "ground_state": {"method": "r²SCAN", "program": "dft", "energy_above_hull_meV_per_atom": 1, "magnetic_order": "antiferromagnetic"}, "notes_on_the_results": {"notes": ["The remaining notes are on the crystal's structure and ground state.", "In its magnetic order, a distortion shifts atoms by up to 0.01 Å, which is averaged out in the structure that is given."]}, "run_times": {"this_property": ["r²SCAN single point with electric field gradients (24 atoms, 96 k-points, spin-polarised): 4.2 min on 16 vCPUs (Intel Xeon)."]}}